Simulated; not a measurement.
{"material": "PdCu₃ on 3C-SiC(001)", "family": "contacts to silicon carbide", "design": {"semiconductor": "3C-SiC", "face": "(001)", "contact": "PdCu3"}, "name": "PdCu₃ on 3C-SiC(001)", "semiconductor": "3C-SiC", "semiconductor_face": "(001)", "contact": "PdCu3", "contact_structure": "relaxed from COD 5910109", "contact_space_group": "Pm-3m", "spin": "none, so any magnetic order is left out", "terminating_element": null, "segregated_element": null, "method": "Periodic cells of alternating semiconductor and contact, each with two interfaces and its own orientation of the contact, which takes the strain. The learned potential PET-MAD chose each cell's endings and arrangement. Our DFT code then relaxed all but the semiconductor's middle in r²SCAN (PAW, 480 eV). A barrier joins r²SCAN's Fermi level to the bulk's HSE06 band edges through the electrostatic potential in that middle, with spin–orbit coupling in the valence edge. It and the interface energy are means of the cell's two interfaces. The interface energy is against the bulk semiconductor and the strained contact, whose strain energy is the learned potential's, at the chemical potentials given, which are in the middle of any range that is left free, and against the pure element for any added atoms. That with no reservoir has each cell at the potentials that favour it least, of those that the two crystals allow. A relaxation has settled once its forces are under 0.12 eV/Å and the next step promises under 0.03 eV, or once they are under 0.35 eV/Å and two steps have gained under 0.03 eV.", "check_against_measurements": {"summary": "This method failed its comparison with measurements on such contacts. Against 8 published barriers of cleanly laid or reacted contacts on bare 6H-SiC, it was 0.39 eV off (root mean square), and 0.18 eV too high on average. Seven more, on oxygen-covered 3C-SiC, were 0.71 eV too low. Over all 15, the difference between two contacts was 0.51 eV off, which is worse than the 0.41 eV of predicting none, and had the right sign in only 12 of 23 pairs that differ by 0.2 eV or more. Most compounds, and interface energies, are unchecked. The calculated gaps are 0.11 to 0.14 eV under the measured ones in Hara's thesis (Kyoto University). So these values are this method's, and aren't known to be a real contact's.", "properties": {}}, "notes": ["every interface is clean and at 0 K; the search lets the outer 3 to 4 Å of each crystal mix, which for a reactive metal can take up most or all of the contact, as that may be only 11 Å thick", "the search is short and can miss the lowest arrangement, and the barriers have no image lowering or band bending", "the k-mesh is shifted to leave out the zone's centre, so states at a band's very edge aren't sampled; a negative barrier means that the Fermi level lies in the band, and its size is rough", "VASP supplied the band edges' small steps from the k-mesh to the true extrema, and the spin–orbit shift"], "electron_barrier_eV": 0.68, "hole_barrier_eV": 1.55, "hse06_band_gap_eV": 2.22, "interface_energy_J_per_m2": 1.4, "interface_energy_with_no_reservoir_J_per_m2": 1.84, "values_are": "means over the cells", "cells_without_a_result": 0, "barrier_standard_error_eV": 0.19, "barrier_standard_error_is": "from the 0.27 eV by which such a contact's cells usually scatter", "chemical_potentials_against_the_elements_eV": {"Si": -0.36, "C": -0.36, "Pd": -0.2, "Cu": -0.07}, "cells": [{"contact_face": "(100)", "contact_strains_percent": [6.0, 6.0], "area_angstrom2": 75.8, "formula": "C72Cu64Pd26Si81", "electron_barrier_eV": 0.63, "hole_barrier_eV": 1.59, "interface_energy_J_per_m2": 1.31, "k_mesh": [4, 4, 1], "largest_force_eV_per_angstrom": 0.047, "relaxation_settled": true, "thickest_mixed_layer_angstrom": 0.0, "contact_atoms": 90, "contact_atoms_over_3.6_angstrom_from_the_semiconductors": 67, "structure_from_the_learned_potential": {"lattice_angstrom": [[6.157, 6.157, 0.0], [-6.157, 6.157, 0.0], [0.309, -0.551, 37.155]], "species": ["Cu", "Cu", "Cu", "Cu", "Cu", "Cu", "Cu", "Cu", "Cu", "Cu", "Cu", "Pd", "Cu", "Cu", "Pd", "Pd", "Cu", "Pd", "Pd", "Pd", "Si", "Si", "Si", "Si", "Si", "Si", "Si", "Si", "C", "C", "C", "C", "C", "C", "C", "C", "Si", "Si", "Si", "Si", "Si", "Si", "Si", "Si", "C", "C", "C", "C", "C", "C", "C", "C", "Si", "Si", "Si", "Si", "Si", "Si", "Si", "Si", "C", "C", "C", "C", "C", "C", "C", "C", "Si", "Si", "Si", "Si", "Si", "Si", "Si", "Si", "C", "C", "C", "C", "C", "C", "C", "C", "Si", "Si", "Si", "Si", "Si", "Si", "Si", "Si", "C", "C", "C", "C", "C", "C", "C", "C", "Si", "Si", "Si", "Si", "Si", "Si", "Si", "Si", "C", "C", "C", "C", "C", "C", "C", "C", "Si", "Si", "Si", "Si", "Si", "Si", "Si", "Si", "C", "C", "C", "C", "C", "C", "C", "C", "Si", "Si", "Si", "Si", "Si", "Si", "Si", "Si", "C", "C", "C", "C", "C", "C", "C", "C", "Si", "Si", "Si", "Si", "Si", "Si", "Si", "Si", "C", "C", "C", "C", "C", "C", "C", "C", "Si", "Si", "Si", "Si", "Si", "Si", "Si", "Si", "Si", "Pd", "Pd", "Pd", "Cu", "Cu", "Cu", "Pd", "Cu", "Pd", "Cu", "Cu", "Cu", "Cu", "Cu", "Cu", "Cu", "Cu", "Cu", "Cu", "Cu", "Pd", "Cu", "Pd", "Cu", "Pd", "Cu", "Pd", "Cu", "Pd", "Cu", "Cu", "Cu", "Cu", "Cu", "Cu", "Cu", "Cu", "Cu", "Cu", "Cu", "Pd", "Cu", "Pd", "Cu", "Pd", "Cu", "Pd", "Cu", "Pd", "Cu", "Cu", "Cu", "Cu", "Cu", "Cu", "Cu", "Cu", "Cu", "Cu", "Cu", "Pd", "Cu", "Pd", "Cu", "Pd", "Cu", "Pd", "Cu", "Pd", "Cu"], "cartesian_positions_angstrom": [[0.306, 0.768, -14.095], [1.528, 4.526, -14.089], [0.31, 6.915, -14.043], [4.028, 5.697, -14.063], [1.456, 10.664, -14.016], [-3.44, 8.345, -14.007], [-0.95, 3.374, -14.019], [2.711, 8.31, -14.015], [-2.106, 5.684, -13.978], [-1.003, 9.544, -13.984], [-1.566, 7.594, -12.56], [4.666, 7.583, -12.486], [2.186, 6.461, -12.462], [0.858, 2.614, -12.347], [-4.05, 6.475, -12.364], [0.762, 8.675, -12.223], [-0.221, 11.259, -12.221], [-0.113, 5.047, -12.149], [3.231, 4.129, -12.139], [-2.922, 3.998, -12.122], [1.466, 10.78, -10.474], [1.55, 4.627, -10.446], [-1.522, 4.61, -10.35], [-1.482, 10.779, -10.347], [-4.281, 7.697, -10.333], [1.847, 7.714, -10.319], [-1.822, 7.709, -10.313], [4.259, 7.701, -10.26], [1.538, 3.102, -9.293], [1.542, 6.143, -9.281], [-4.623, 6.147, -9.282], [1.54, 9.272, -9.264], [-1.554, 6.147, -9.261], [-1.522, 9.25, -9.246], [4.606, 6.151, -9.243], [-1.531, 3.093, -9.24], [0.003, 6.158, -8.196], [-6.153, 6.164, -8.19], [0.013, 3.076, -8.185], [0.013, 9.237, -8.176], [3.079, 3.099, -8.171], [-3.093, 6.146, -8.166], [3.067, 6.145, -8.157], [-3.085, 3.108, -8.156], [0.003, 4.619, -7.094], [-3.084, 7.703, -7.093], [0.003, 7.692, -7.092], [0.006, 1.541, -7.09], [0.003, 10.781, -7.086], [3.073, 7.704, -7.086], [3.073, 4.62, -7.065], [-3.08, 4.628, -7.061], [-1.539, 7.698, -5.999], [-1.537, 1.542, -5.998], [1.539, 1.542, -5.992], [1.537, 7.697, -5.991], [-1.535, 10.777, -5.99], [-1.534, 4.621, -5.989], [1.534, 4.619, -5.986], [1.535, 10.779, -5.983], [-1.538, 3.078, -4.902], [-1.538, 6.161, -4.902], [-4.619, 6.162, -4.898], [1.537, 3.079, -4.899], [1.538, 6.159, -4.899], [1.537, 9.235, -4.899], [-1.538, 9.236, -4.903], [4.618, 6.161, -4.902], [0.0, 0.0, -3.81], [0.0, 3.079, -3.81], [-3.079, 3.079, -3.81], [-3.079, 6.157, -3.81], [3.079, 3.079, -3.81], [3.079, 6.157, -3.81], [0.0, 6.157, -3.81], [0.0, 9.236, -3.81], [0.0, 1.539, -2.721], [0.0, 4.618, -2.721], [-3.079, 4.618, -2.721], [-3.079, 7.696, -2.721], [3.079, 4.618, -2.721], [3.079, 7.696, -2.721], [0.0, 7.696, -2.721], [0.0, 10.775, -2.721], [1.539, 10.775, -1.633], [1.539, 1.539, -1.633], [4.618, 7.696, -1.633], [-1.539, 4.618, -1.633], [-1.539, 7.696, -1.633], [4.618, 4.618, -1.633], [1.539, 4.618, -1.633], [1.539, 7.696, -1.633], [-4.618, 6.157, -0.544], [1.539, 3.079, -0.544], [-1.539, 3.079, -0.544], [-1.539, 6.157, -0.544], [-1.539, 9.236, -0.544], [4.618, 6.157, -0.544], [1.539, 6.157, -0.544], [1.539, 9.236, -0.544], [-3.079, 3.079, 0.544], [-3.079, 6.157, 0.544], [0.0, 0.0, 0.544], [0.0, 3.079, 0.544], [0.0, 6.157, 0.544], [0.0, 9.236, 0.544], [3.079, 3.079, 0.544], [3.079, 6.157, 0.544], [-3.079, 4.618, 1.633], [-3.079, 7.696, 1.633], [0.0, 1.539, 1.633], [0.0, 4.618, 1.633], [0.0, 7.696, 1.633], [0.0, 10.775, 1.633], [3.079, 4.618, 1.633], [3.079, 7.696, 1.633], [4.618, 7.696, 2.721], [-1.539, 4.618, 2.721], [-4.618, 4.618, 2.721], [1.539, 1.539, 2.721], [1.539, 4.618, 2.721], [1.539, 7.696, 2.721], [-1.539, 7.696, 2.721], [4.618, 4.618, 2.721], [-1.539, 3.079, 3.81], [-1.539, 6.157, 3.81], [-4.618, 6.157, 3.81], [1.539, 3.079, 3.81], [1.539, 6.157, 3.81], [1.539, 9.236, 3.81], [-1.539, 9.236, 3.81], [4.618, 6.157, 3.81], [0.002, 0.007, 4.892], [0.001, 3.071, 4.898], [-3.074, 3.079, 4.903], [-3.075, 6.164, 4.904], [3.075, 3.068, 4.904], [3.075, 6.152, 4.903], [-0.0, 6.161, 4.898], [-0.001, 9.226, 4.893], [-0.001, 10.774, 5.953], [0.0, 4.616, 5.972], [3.06, 4.602, 5.992], [-3.061, 4.628, 5.992], [-0.015, 7.693, 6.003], [3.079, 7.694, 5.998], [0.015, 1.538, 6.003], [-3.08, 7.695, 6.021], [-1.532, 10.752, 7.036], [-4.627, 4.635, 7.035], [1.531, 7.697, 7.083], [-1.53, 1.529, 7.084], [-1.507, 4.627, 7.083], [1.507, 4.601, 7.084], [-1.545, 7.692, 7.127], [1.544, 1.538, 7.131], [1.515, 9.27, 8.109], [4.643, 6.116, 8.116], [1.506, 6.148, 8.146], [-1.502, 3.079, 8.145], [-1.54, 9.242, 8.182], [-4.618, 6.143, 8.187], [-1.513, 6.16, 8.238], [1.51, 3.07, 8.242], [-3.08, 3.343, 9.136], [3.083, 5.885, 9.146], [3.085, 3.426, 9.257], [0.014, 9.407, 9.26], [-3.083, 5.797, 9.259], [-0.01, 12.118, 9.266], [0.046, 6.184, 9.368], [-0.049, 3.04, 9.379], [3.025, 7.707, 10.681], [0.636, 7.987, 11.039], [-0.736, 1.18, 11.046], [-0.006, 4.621, 11.142], [-0.035, 10.749, 11.209], [-1.611, 6.972, 11.236], [1.492, 2.238, 11.298], [-3.83, 5.856, 11.467], [-2.441, 3.604, 11.501], [-2.411, 9.497, 11.476], [2.428, 5.627, 11.512], [1.691, 10.021, 12.974], [3.065, 7.69, 12.984], [4.42, 5.318, 12.994], [-0.596, 2.821, 13.052], [0.556, 6.393, 13.072], [-1.801, 5.305, 13.094], [1.759, 3.931, 13.111], [-0.6, 8.877, 13.117], [-3.105, 7.675, 13.16], [-5.616, 6.468, 13.117], [-0.03, 4.602, 14.8], [2.468, 5.836, 14.695], [4.871, 7.111, 14.747], [1.18, 2.137, 14.789], [-2.462, 9.586, 14.723], [-0.02, 10.752, 14.745], [-3.744, 5.764, 14.712], [-1.232, 7.066, 14.808], [1.246, 8.254, 14.751], [-2.505, 3.374, 14.686], [0.635, 6.445, 16.445], [1.846, 4.0, 16.423], [-0.674, 2.754, 16.45], [-5.589, 6.434, 16.411], [4.294, 5.244, 16.433], [-0.615, 8.928, 16.414], [-3.115, 7.677, 16.37], [-1.903, 5.192, 16.425], [1.823, 10.117, 16.428], [3.066, 7.681, 16.455], [-0.022, 4.602, 18.092], [2.449, 5.832, 18.124], [4.915, 7.06, 18.137], [1.211, 2.13, 18.081], [-2.478, 9.514, 18.08], [-0.02, 10.756, 18.115], [-3.736, 5.836, 18.078], [-1.261, 7.061, 18.045], [1.213, 8.3, 18.118], [-2.492, 3.371, 18.128], [0.572, 6.459, 19.771], [1.827, 3.976, 19.754], [-0.634, 2.75, 19.77], [-5.538, 6.442, 19.811], [4.292, 5.216, 19.775], [-0.648, 8.873, 19.758], [-3.096, 7.653, 19.764], [-1.872, 5.245, 19.751], [1.833, 10.157, 19.79], [3.046, 7.685, 19.794], [-0.025, 4.601, 21.411], [2.458, 5.839, 21.435], [4.894, 7.079, 21.481], [1.202, 2.134, 21.434], [-2.481, 9.512, 21.404], [-0.02, 10.736, 21.403], [-3.651, 5.823, 21.501], [-1.259, 7.062, 21.531], [1.17, 8.291, 21.47], [-2.488, 3.376, 21.432]]}, "structure_relaxed_in_r2scan": {"lattice_angstrom": [[6.157, 6.157, 0.0], [-6.157, 6.157, 0.0], [0.296, -0.558, 37.143]], "species": ["Cu", "Cu", "Cu", "Cu", "Cu", "Cu", "Cu", "Cu", "Cu", "Cu", "Cu", "Pd", "Cu", "Cu", "Pd", "Pd", "Cu", "Pd", "Pd", "Pd", "Si", "Si", "Si", "Si", "Si", "Si", "Si", "Si", "C", "C", "C", "C", "C", "C", "C", "C", "Si", "Si", "Si", "Si", "Si", "Si", "Si", "Si", "C", "C", "C", "C", "C", "C", "C", "C", "Si", "Si", "Si", "Si", "Si", "Si", "Si", "Si", "C", "C", "C", "C", "C", "C", "C", "C", "Si", "Si", "Si", "Si", "Si", "Si", "Si", "Si", "C", "C", "C", "C", "C", "C", "C", "C", "Si", "Si", "Si", "Si", "Si", "Si", "Si", "Si", "C", "C", "C", "C", "C", "C", "C", "C", "Si", "Si", "Si", "Si", "Si", "Si", "Si", "Si", "C", "C", "C", "C", "C", "C", "C", "C", "Si", "Si", "Si", "Si", "Si", "Si", "Si", "Si", "C", "C", "C", "C", "C", "C", "C", "C", "Si", "Si", "Si", "Si", "Si", "Si", "Si", "Si", "C", "C", "C", "C", "C", "C", "C", "C", "Si", "Si", "Si", "Si", "Si", "Si", "Si", "Si", "C", "C", "C", "C", "C", "C", "C", "C", "Si", "Si", "Si", "Si", "Si", "Si", "Si", "Si", "Si", "Pd", "Pd", "Pd", "Cu", "Cu", "Cu", "Pd", "Cu", "Pd", "Cu", "Cu", "Cu", "Cu", "Cu", "Cu", "Cu", "Cu", "Cu", "Cu", "Cu", "Pd", "Cu", "Pd", "Cu", "Pd", "Cu", "Pd", "Cu", "Pd", "Cu", "Cu", "Cu", "Cu", "Cu", "Cu", "Cu", "Cu", "Cu", "Cu", "Cu", "Pd", "Cu", "Pd", "Cu", "Pd", "Cu", "Pd", "Cu", "Pd", "Cu", "Cu", "Cu", "Cu", "Cu", "Cu", "Cu", "Cu", "Cu", "Cu", "Cu", "Pd", "Cu", "Pd", "Cu", "Pd", "Cu", "Pd", "Cu", "Pd", "Cu"], "cartesian_positions_angstrom": [[0.32, 0.759, -14.03], [1.537, 4.531, -14.085], [0.324, 6.917, -14.039], [4.064, 5.689, -14.036], [1.472, 10.679, -14.0], [-3.425, 8.35, -14.018], [-0.937, 3.387, -14.028], [2.713, 8.322, -14.028], [-2.097, 5.692, -13.99], [-0.976, 9.544, -13.994], [-1.534, 7.613, -12.554], [4.648, 7.618, -12.461], [2.214, 6.453, -12.462], [0.866, 2.62, -12.362], [-4.0, 6.502, -12.321], [0.814, 8.664, -12.232], [-0.203, 11.209, -12.202], [-0.108, 5.053, -12.161], [3.224, 4.101, -12.13], [-2.911, 4.004, -12.115], [1.482, 10.779, -10.454], [1.527, 4.619, -10.432], [-1.495, 4.603, -10.336], [-1.508, 10.782, -10.329], [-4.304, 7.689, -10.293], [1.855, 7.708, -10.306], [-1.846, 7.702, -10.307], [4.267, 7.705, -10.222], [1.536, 3.102, -9.276], [1.541, 6.138, -9.278], [-4.635, 6.138, -9.263], [1.538, 9.275, -9.261], [-1.558, 6.142, -9.261], [-1.53, 9.247, -9.246], [4.61, 6.146, -9.231], [-1.53, 3.095, -9.223], [-0.001, 6.156, -8.199], [-6.158, 6.157, -8.173], [0.012, 3.075, -8.172], [0.008, 9.229, -8.18], [3.077, 3.098, -8.165], [-3.094, 6.14, -8.165], [3.062, 6.142, -8.153], [-3.087, 3.11, -8.151], [0.003, 4.621, -7.089], [-3.084, 7.698, -7.092], [0.002, 7.69, -7.093], [0.004, 1.538, -7.083], [-0.001, 10.771, -7.083], [3.07, 7.702, -7.086], [3.072, 4.617, -7.06], [-3.081, 4.626, -7.055], [-1.539, 7.695, -5.999], [-1.541, 1.542, -5.995], [1.539, 1.54, -5.99], [1.535, 7.695, -5.991], [-1.536, 10.774, -5.988], [-1.532, 4.621, -5.988], [1.531, 4.619, -5.985], [1.531, 10.776, -5.983], [-1.538, 3.079, -4.901], [-1.538, 6.16, -4.901], [-4.619, 6.16, -4.898], [1.538, 3.078, -4.898], [1.538, 6.158, -4.898], [1.536, 9.234, -4.899], [-1.539, 9.233, -4.902], [4.618, 6.159, -4.902], [0.0, 0.0, -3.81], [0.0, 3.079, -3.81], [-3.079, 3.079, -3.81], [-3.079, 6.157, -3.81], [3.079, 3.079, -3.81], [3.079, 6.157, -3.81], [0.0, 6.157, -3.81], [0.0, 9.236, -3.81], [0.0, 1.539, -2.721], [0.0, 4.618, -2.721], [-3.079, 4.618, -2.721], [-3.079, 7.696, -2.721], [3.079, 4.618, -2.721], [3.079, 7.696, -2.721], [0.0, 7.696, -2.721], [0.0, 10.775, -2.721], [1.539, 10.775, -1.633], [1.539, 1.539, -1.633], [4.618, 7.696, -1.633], [-1.539, 4.618, -1.633], [-1.539, 7.696, -1.633], [4.618, 4.618, -1.633], [1.539, 4.618, -1.633], [1.539, 7.696, -1.633], [-4.618, 6.157, -0.544], [1.539, 3.079, -0.544], [-1.539, 3.079, -0.544], [-1.539, 6.157, -0.544], [-1.539, 9.236, -0.544], [4.618, 6.157, -0.544], [1.539, 6.157, -0.544], [1.539, 9.236, -0.544], [-3.079, 3.079, 0.544], [-3.079, 6.157, 0.544], [0.0, 0.0, 0.544], [0.0, 3.079, 0.544], [0.0, 6.157, 0.544], [0.0, 9.236, 0.544], [3.079, 3.079, 0.544], [3.079, 6.157, 0.544], [-3.079, 4.618, 1.633], [-3.079, 7.696, 1.633], [0.0, 1.539, 1.633], [0.0, 4.618, 1.633], [0.0, 7.696, 1.633], [0.0, 10.775, 1.633], [3.079, 4.618, 1.633], [3.079, 7.696, 1.633], [4.618, 7.696, 2.721], [-1.539, 4.618, 2.721], [-4.618, 4.618, 2.721], [1.539, 1.539, 2.721], [1.539, 4.618, 2.721], [1.539, 7.696, 2.721], [-1.539, 7.696, 2.721], [4.618, 4.618, 2.721], [-1.539, 3.079, 3.81], [-1.539, 6.157, 3.81], [-4.618, 6.157, 3.81], [1.539, 3.079, 3.81], [1.539, 6.157, 3.81], [1.539, 9.236, 3.81], [-1.539, 9.236, 3.81], [4.618, 6.157, 3.81], [0.002, 0.008, 4.891], [0.001, 3.07, 4.896], [-3.074, 3.079, 4.903], [-3.075, 6.164, 4.904], [3.074, 3.07, 4.904], [3.075, 6.155, 4.903], [-0.001, 6.163, 4.896], [-0.002, 9.226, 4.892], [0.0, 10.774, 5.95], [0.0, 4.616, 5.964], [3.063, 4.604, 5.99], [-3.063, 4.629, 5.99], [-0.016, 7.696, 6.0], [3.079, 7.695, 5.998], [0.016, 1.537, 6.001], [-3.079, 7.695, 6.017], [-1.528, 10.754, 7.031], [-4.629, 4.635, 7.032], [1.527, 7.701, 7.08], [-1.526, 1.53, 7.082], [-1.503, 4.624, 7.074], [1.503, 4.606, 7.075], [-1.549, 7.692, 7.125], [1.548, 1.539, 7.126], [1.514, 9.273, 8.11], [4.642, 6.115, 8.113], [1.494, 6.154, 8.135], [-1.494, 3.076, 8.137], [-1.536, 9.251, 8.181], [-4.622, 6.137, 8.183], [-1.514, 6.152, 8.227], [1.513, 3.078, 8.231], [-3.068, 3.323, 9.112], [3.067, 5.912, 9.117], [3.08, 3.422, 9.251], [0.017, 9.348, 9.262], [-3.081, 5.81, 9.255], [-0.015, 12.185, 9.266], [0.035, 6.182, 9.357], [-0.037, 3.05, 9.362], [3.04, 7.702, 10.676], [0.644, 7.981, 11.076], [-0.71, 1.206, 11.074], [-0.012, 4.621, 11.157], [-0.028, 10.753, 11.182], [-1.586, 6.918, 11.286], [1.496, 2.3, 11.326], [-3.842, 5.879, 11.445], [-2.473, 3.619, 11.474], [-2.386, 9.481, 11.451], [2.451, 5.61, 11.481], [1.671, 10.039, 12.986], [3.056, 7.687, 12.968], [4.44, 5.309, 12.993], [-0.611, 2.838, 13.07], [0.564, 6.379, 13.084], [-1.81, 5.274, 13.115], [1.767, 3.956, 13.123], [-0.597, 8.891, 13.13], [-3.105, 7.678, 13.146], [-5.615, 6.462, 13.13], [-0.026, 4.602, 14.809], [2.475, 5.836, 14.707], [4.856, 7.115, 14.737], [1.19, 2.135, 14.787], [-2.459, 9.589, 14.707], [-0.022, 10.755, 14.768], [-3.748, 5.77, 14.702], [-1.24, 7.07, 14.796], [1.251, 8.249, 14.744], [-2.517, 3.374, 14.697], [0.63, 6.449, 16.446], [1.854, 4.001, 16.422], [-0.668, 2.75, 16.444], [-5.592, 6.438, 16.403], [4.286, 5.234, 16.428], [-0.619, 8.925, 16.415], [-3.106, 7.685, 16.366], [-1.909, 5.196, 16.419], [1.827, 10.122, 16.422], [3.063, 7.685, 16.452], [-0.028, 4.603, 18.089], [2.45, 5.836, 18.121], [4.916, 7.057, 18.122], [1.213, 2.126, 18.076], [-2.482, 9.512, 18.089], [-0.022, 10.759, 18.112], [-3.737, 5.846, 18.075], [-1.26, 7.062, 18.054], [1.213, 8.304, 18.118], [-2.496, 3.372, 18.125], [0.578, 6.461, 19.77], [1.821, 3.974, 19.748], [-0.64, 2.747, 19.769], [-5.544, 6.451, 19.806], [4.293, 5.221, 19.773], [-0.649, 8.879, 19.758], [-3.095, 7.649, 19.772], [-1.88, 5.242, 19.756], [1.833, 10.163, 19.781], [3.056, 7.676, 19.794], [-0.02, 4.602, 21.406], [2.467, 5.834, 21.444], [4.9, 7.069, 21.501], [1.193, 2.121, 21.441], [-2.483, 9.519, 21.408], [-0.01, 10.749, 21.405], [-3.668, 5.826, 21.507], [-1.259, 7.063, 21.521], [1.167, 8.297, 21.466], [-2.498, 3.374, 21.427]]}}, {"contact_face": "(110)", "contact_strains_percent": [2.7, -3.2], "area_angstrom2": 56.9, "formula": "C54Cu46Pd20Si60", "electron_barrier_eV": 0.73, "hole_barrier_eV": 1.5, "interface_energy_J_per_m2": 1.5, "rough_electron_barriers_at_the_semiconductors_upper_and_lower_faces_from_the_field_in_its_middle_eV": [0.81, 0.64], "k_mesh": [4, 4, 1], "largest_force_eV_per_angstrom": 0.062, "relaxation_settled": true, "thickest_mixed_layer_angstrom": 0.0, "contact_atoms": 66, "contact_atoms_over_3.6_angstrom_from_the_semiconductors": 48, "structure_from_the_learned_potential": {"lattice_angstrom": [[6.157, 0.0, 0.0], [0.0, 9.236, 0.0], [1.572, -1.721, 36.472]], "species": ["Cu", "Cu", "Cu", "Pd", "Pd", "Pd", "Cu", "Cu", "Cu", "Cu", "Cu", "Cu", "Cu", "Pd", "Cu", "Pd", "Pd", "Si", "Si", "Si", "Si", "Si", "Si", "C", "C", "C", "C", "C", "C", "Si", "Si", "Si", "Si", "Si", "Si", "C", "C", "C", "C", "C", "C", "Si", "Si", "Si", "Si", "Si", "Si", "C", "C", "C", "C", "C", "C", "Si", "Si", "Si", "Si", "Si", "Si", "C", "C", "C", "C", "C", "C", "Si", "Si", "Si", "Si", "Si", "Si", "C", "C", "C", "C", "C", "C", "Si", "Si", "Si", "Si", "Si", "Si", "C", "C", "C", "C", "C", "C", "Si", "Si", "Si", "Si", "Si", "Si", "C", "C", "C", "C", "C", "C", "Si", "Si", "Si", "Si", "Si", "Si", "C", "C", "C", "C", "C", "C", "Si", "Si", "Si", "Si", "Si", "Si", "C", "C", "C", "C", "C", "C", "Si", "Si", "Si", "Si", "Si", "Si", "Pd", "Cu", "Pd", "Pd", "Pd", "Pd", "Cu", "Cu", "Cu", "Cu", "Cu", "Cu", "Cu", "Pd", "Cu", "Cu", "Cu", "Pd", "Pd", "Cu", "Cu", "Cu", "Cu", "Cu", "Cu", "Cu", "Cu", "Cu", "Pd", "Pd", "Pd", "Cu", "Cu", "Cu", "Cu", "Cu", "Cu", "Cu", "Cu", "Cu", "Pd", "Pd", "Pd", "Cu", "Cu", "Cu", "Cu", "Cu", "Cu"], "cartesian_positions_angstrom": [[5.835, 7.61, -14.731], [1.684, 4.608, -14.696], [3.676, 1.691, -14.619], [5.779, 3.111, -14.516], [3.638, 6.296, -14.543], [1.705, 9.194, -14.304], [4.441, 8.984, -13.546], [1.25, 6.47, -13.398], [1.896, 2.7, -13.332], [4.288, 2.942, -12.505], [5.076, 6.203, -12.512], [0.058, 1.539, -12.257], [0.237, 4.242, -12.252], [2.88, 4.908, -12.17], [3.014, 7.588, -12.141], [0.206, 8.255, -12.021], [2.919, 0.935, -11.944], [4.677, 4.632, -10.477], [4.704, 1.528, -10.399], [4.59, 7.722, -10.401], [1.469, 4.62, -10.348], [1.378, 1.514, -10.316], [1.652, 7.722, -10.295], [4.616, 3.093, -9.312], [4.632, 6.161, -9.302], [1.529, 3.079, -9.266], [1.533, 6.158, -9.256], [4.623, 0.004, -9.251], [1.535, 9.238, -9.191], [3.086, 3.081, -8.199], [3.096, 6.153, -8.189], [6.139, 3.086, -8.18], [6.146, 6.164, -8.176], [3.092, 0.014, -8.151], [6.144, 9.229, -8.14], [3.082, 4.616, -7.097], [6.151, 4.622, -7.089], [3.086, 7.692, -7.087], [6.149, 1.55, -7.08], [3.085, 1.557, -7.081], [6.15, 7.688, -7.069], [1.54, 4.62, -5.999], [4.616, 4.619, -5.992], [1.539, 1.548, -5.994], [1.542, 7.693, -5.992], [4.617, 1.548, -5.984], [4.615, 7.692, -5.982], [1.539, 3.083, -4.903], [1.541, 6.156, -4.903], [1.54, 0.002, -4.906], [4.617, 3.084, -4.897], [4.616, 6.155, -4.897], [4.616, 0.002, -4.9], [3.079, 0.0, -3.81], [3.079, 3.079, -3.81], [3.079, 6.157, -3.81], [6.157, 0.0, -3.81], [6.157, 3.079, -3.81], [6.157, 6.157, -3.81], [3.079, 1.539, -2.721], [3.079, 4.618, -2.721], [3.079, 7.696, -2.721], [6.157, 1.539, -2.721], [6.157, 4.618, -2.721], [6.157, 7.696, -2.721], [4.618, 7.696, -1.633], [4.618, 1.539, -1.633], [4.618, 4.618, -1.633], [1.539, 7.696, -1.633], [1.539, 1.539, -1.633], [1.539, 4.618, -1.633], [4.618, 0.0, -0.544], [4.618, 3.079, -0.544], [4.618, 6.157, -0.544], [1.539, 0.0, -0.544], [1.539, 3.079, -0.544], [1.539, 6.157, -0.544], [0.0, 6.157, 0.544], [0.0, 0.0, 0.544], [0.0, 3.079, 0.544], [3.079, 6.157, 0.544], [3.079, 0.0, 0.544], [3.079, 3.079, 0.544], [0.0, 7.696, 1.633], [0.0, 1.539, 1.633], [0.0, 4.618, 1.633], [3.079, 7.696, 1.633], [3.079, 1.539, 1.633], [3.079, 4.618, 1.633], [1.539, 4.618, 2.721], [1.539, 7.696, 2.721], [1.539, 1.539, 2.721], [4.618, 4.618, 2.721], [4.618, 7.696, 2.721], [4.618, 1.539, 2.721], [1.539, 6.157, 3.81], [1.539, 0.0, 3.81], [1.539, 3.079, 3.81], [4.618, 6.157, 3.81], [4.618, 0.0, 3.81], [4.618, 3.079, 3.81], [3.081, 3.066, 4.895], [3.08, 6.163, 4.897], [3.081, -0.002, 4.905], [6.155, 3.067, 4.897], [6.155, 6.168, 4.897], [6.156, -0.002, 4.905], [6.145, 4.62, 5.959], [3.075, 4.61, 5.962], [3.083, 7.7, 6.006], [3.087, 1.531, 6.006], [0.002, 1.526, 6.008], [6.156, 7.706, 6.012], [1.527, 4.614, 7.023], [4.61, 4.613, 7.04], [1.549, 1.525, 7.096], [1.546, 7.703, 7.101], [4.624, 1.524, 7.111], [4.617, 7.706, 7.112], [1.51, 3.095, 8.12], [1.516, 6.131, 8.124], [4.582, 6.135, 8.151], [4.624, 3.091, 8.156], [1.596, -0.0, 8.228], [4.641, -0.002, 8.246], [3.05, 3.25, 9.17], [6.12, 5.95, 9.194], [3.039, 6.058, 9.258], [6.155, 3.171, 9.285], [0.055, 9.226, 9.333], [3.125, 0.017, 9.44], [0.436, 7.434, 10.827], [2.335, 4.606, 10.891], [0.628, 1.64, 10.966], [3.325, 1.926, 11.0], [5.742, 4.607, 11.172], [3.129, 7.48, 11.158], [4.974, 9.205, 11.577], [1.242, 3.568, 12.795], [5.184, 6.819, 12.802], [5.249, 2.216, 12.835], [3.393, 5.23, 12.865], [1.175, 8.432, 12.963], [3.098, 0.521, 13.029], [1.191, 5.989, 13.885], [5.347, 4.435, 14.016], [1.123, 1.434, 14.118], [3.208, 7.512, 14.09], [3.237, 2.915, 14.092], [5.249, 9.106, 14.158], [5.299, 6.748, 15.35], [1.18, 3.715, 15.386], [3.214, 0.626, 15.489], [1.164, 8.298, 15.441], [3.218, 5.239, 15.368], [5.271, 2.167, 15.434], [5.284, 9.072, 16.734], [1.174, 6.004, 16.618], [3.214, 2.938, 16.687], [3.236, 7.531, 16.709], [5.272, 4.472, 16.669], [1.165, 1.392, 16.736], [3.22, 5.23, 17.97], [5.27, 2.16, 18.011], [1.191, 8.31, 18.031], [5.273, 6.775, 17.987], [1.158, 3.702, 17.985], [3.227, 0.598, 18.036], [3.212, 7.547, 19.371], [5.278, 4.46, 19.292], [1.17, 1.376, 19.339], [1.163, 6.003, 19.238], [3.208, 2.915, 19.262], [5.299, 9.081, 19.318], [1.141, 3.674, 20.624], [3.201, 0.569, 20.613], [5.256, 6.805, 20.584], [3.242, 5.239, 20.529], [5.299, 2.19, 20.614], [1.191, 8.263, 20.753]]}, "structure_relaxed_in_r2scan": {"lattice_angstrom": [[6.157, 0.0, 0.0], [0.0, 9.236, 0.0], [1.581, -1.714, 36.503]], "species": ["Cu", "Cu", "Cu", "Pd", "Pd", "Pd", "Cu", "Cu", "Cu", "Cu", "Cu", "Cu", "Cu", "Pd", "Cu", "Pd", "Pd", "Si", "Si", "Si", "Si", "Si", "Si", "C", "C", "C", "C", "C", "C", "Si", "Si", "Si", "Si", "Si", "Si", "C", "C", "C", "C", "C", "C", "Si", "Si", "Si", "Si", "Si", "Si", "C", "C", "C", "C", "C", "C", "Si", "Si", "Si", "Si", "Si", "Si", "C", "C", "C", "C", "C", "C", "Si", "Si", "Si", "Si", "Si", "Si", "C", "C", "C", "C", "C", "C", "Si", "Si", "Si", "Si", "Si", "Si", "C", "C", "C", "C", "C", "C", "Si", "Si", "Si", "Si", "Si", "Si", "C", "C", "C", "C", "C", "C", "Si", "Si", "Si", "Si", "Si", "Si", "C", "C", "C", "C", "C", "C", "Si", "Si", "Si", "Si", "Si", "Si", "C", "C", "C", "C", "C", "C", "Si", "Si", "Si", "Si", "Si", "Si", "Pd", "Cu", "Pd", "Pd", "Pd", "Pd", "Cu", "Cu", "Cu", "Cu", "Cu", "Cu", "Cu", "Pd", "Cu", "Cu", "Cu", "Pd", "Pd", "Cu", "Cu", "Cu", "Cu", "Cu", "Cu", "Cu", "Cu", "Cu", "Pd", "Pd", "Pd", "Cu", "Cu", "Cu", "Cu", "Cu", "Cu", "Cu", "Cu", "Cu", "Pd", "Pd", "Pd", "Cu", "Cu", "Cu", "Cu", "Cu", "Cu"], "cartesian_positions_angstrom": [[5.827, 7.606, -14.757], [1.664, 4.615, -14.706], [3.684, 1.681, -14.631], [5.78, 3.104, -14.538], [3.631, 6.284, -14.572], [1.702, 9.189, -14.291], [4.39, 8.938, -13.592], [1.267, 6.5, -13.435], [1.875, 2.695, -13.381], [4.31, 2.971, -12.526], [5.056, 6.219, -12.545], [0.064, 1.554, -12.235], [0.248, 4.266, -12.254], [2.874, 4.911, -12.191], [2.998, 7.607, -12.115], [0.183, 8.24, -12.034], [2.943, 0.98, -11.978], [4.68, 4.626, -10.461], [4.703, 1.528, -10.378], [4.583, 7.71, -10.375], [1.476, 4.622, -10.338], [1.397, 1.5, -10.309], [1.636, 7.729, -10.282], [4.618, 3.09, -9.308], [4.637, 6.152, -9.295], [1.529, 3.073, -9.276], [1.535, 6.159, -9.256], [4.626, 0.001, -9.244], [1.535, 9.237, -9.177], [3.086, 3.078, -8.204], [3.096, 6.149, -8.19], [6.143, 3.083, -8.182], [6.149, 6.16, -8.175], [3.092, 0.014, -8.146], [6.146, 9.225, -8.133], [3.083, 4.613, -7.099], [6.154, 4.618, -7.089], [3.086, 7.689, -7.085], [6.151, 1.549, -7.077], [3.088, 1.557, -7.078], [6.15, 7.685, -7.065], [1.542, 4.617, -5.999], [4.616, 4.616, -5.993], [1.541, 1.547, -5.993], [1.543, 7.691, -5.991], [4.618, 1.548, -5.983], [4.614, 7.69, -5.982], [1.54, 3.082, -4.903], [1.541, 6.154, -4.903], [1.541, 0.001, -4.907], [4.618, 3.083, -4.897], [4.616, 6.152, -4.898], [4.617, 0.001, -4.901], [3.079, 0.0, -3.81], [3.079, 3.079, -3.81], [3.079, 6.157, -3.81], [6.157, 0.0, -3.81], [6.157, 3.079, -3.81], [6.157, 6.157, -3.81], [3.079, 1.539, -2.721], [3.079, 4.618, -2.721], [3.079, 7.696, -2.721], [6.157, 1.539, -2.721], [6.157, 4.618, -2.721], [6.157, 7.696, -2.721], [4.618, 7.696, -1.633], [4.618, 1.539, -1.633], [4.618, 4.618, -1.633], [1.539, 7.696, -1.633], [1.539, 1.539, -1.633], [1.539, 4.618, -1.633], [4.618, 0.0, -0.544], [4.618, 3.079, -0.544], [4.618, 6.157, -0.544], [1.539, 0.0, -0.544], [1.539, 3.079, -0.544], [1.539, 6.157, -0.544], [0.0, 6.157, 0.544], [0.0, 0.0, 0.544], [0.0, 3.079, 0.544], [3.079, 6.157, 0.544], [3.079, 0.0, 0.544], [3.079, 3.079, 0.544], [0.0, 7.696, 1.633], [0.0, 1.539, 1.633], [0.0, 4.618, 1.633], [3.079, 7.696, 1.633], [3.079, 1.539, 1.633], [3.079, 4.618, 1.633], [1.539, 4.618, 2.721], [1.539, 7.696, 2.721], [1.539, 1.539, 2.721], [4.618, 4.618, 2.721], [4.618, 7.696, 2.721], [4.618, 1.539, 2.721], [1.539, 6.157, 3.81], [1.539, 0.0, 3.81], [1.539, 3.079, 3.81], [4.618, 6.157, 3.81], [4.618, 0.0, 3.81], [4.618, 3.079, 3.81], [3.08, 3.066, 4.898], [3.08, 6.163, 4.9], [3.079, -0.002, 4.907], [6.154, 3.068, 4.9], [6.154, 6.168, 4.899], [6.154, -0.001, 4.906], [6.142, 4.621, 5.959], [3.076, 4.61, 5.963], [3.08, 7.7, 6.004], [3.082, 1.531, 6.004], [-0.003, 1.528, 6.004], [6.151, 7.705, 6.006], [1.525, 4.616, 7.02], [4.608, 4.615, 7.044], [1.54, 1.523, 7.097], [1.538, 7.704, 7.1], [4.618, 1.524, 7.11], [4.612, 7.706, 7.113], [1.506, 3.098, 8.112], [1.513, 6.129, 8.118], [4.576, 6.132, 8.156], [4.62, 3.095, 8.154], [1.58, -0.002, 8.225], [4.634, -0.003, 8.239], [3.042, 3.204, 9.178], [6.118, 5.993, 9.204], [3.026, 6.111, 9.264], [6.153, 3.132, 9.284], [0.037, 9.223, 9.338], [3.117, 0.008, 9.419], [0.465, 7.433, 10.861], [2.39, 4.599, 10.883], [0.669, 1.643, 10.976], [3.378, 1.88, 10.994], [5.798, 4.595, 11.132], [3.146, 7.516, 11.183], [5.014, 9.205, 11.583], [1.261, 3.588, 12.806], [5.195, 6.835, 12.821], [5.272, 2.212, 12.838], [3.406, 5.256, 12.877], [1.19, 8.437, 12.984], [3.114, 0.529, 13.039], [1.201, 5.994, 13.884], [5.365, 4.436, 13.995], [1.136, 1.448, 14.114], [3.216, 7.52, 14.087], [3.258, 2.929, 14.095], [5.258, 9.116, 14.168], [5.312, 6.747, 15.348], [1.191, 3.716, 15.386], [3.22, 0.639, 15.494], [1.169, 8.304, 15.451], [3.227, 5.252, 15.375], [5.279, 2.178, 15.433], [5.293, 9.079, 16.748], [1.18, 6.004, 16.616], [3.221, 2.945, 16.699], [3.245, 7.541, 16.707], [5.278, 4.476, 16.666], [1.171, 1.397, 16.734], [3.221, 5.236, 17.961], [5.273, 2.165, 18.013], [1.2, 8.319, 18.036], [5.277, 6.779, 17.983], [1.167, 3.704, 17.986], [3.236, 0.605, 18.032], [3.216, 7.55, 19.37], [5.279, 4.462, 19.282], [1.173, 1.381, 19.338], [1.168, 6.01, 19.244], [3.215, 2.921, 19.282], [5.301, 9.083, 19.335], [1.134, 3.677, 20.621], [3.203, 0.562, 20.623], [5.256, 6.801, 20.584], [3.245, 5.248, 20.536], [5.302, 2.191, 20.633], [1.195, 8.261, 20.759]]}}], "notes_on_the_results": {"notes": ["the search could add or remove atoms at the chemical potentials given, as if from a reservoir, and the interface energy includes what that gained; had the two crystals been their only source, with pure elements left over, the same cells would give 1.84 J/m², or less if those elements reacted in turn"]}, "run_times": ["structure search with the learned potential PET-MAD, 3 runs (148 to 243 atoms): 1,131 to 1,577 s each on 16 vCPUs (AMD EPYC).", "r²SCAN relaxation in our DFT code, 2 runs (180 to 243 atoms): 515 to 857 s each on 16 vCPUs (Intel Xeon).", "r²SCAN single point in our DFT code (243 atoms): 787 s on 60 vCPUs (AMD EPYC).", "r²SCAN single point in our DFT code (180 atoms): 244 s on 16 vCPUs (AMD EPYC)."]}